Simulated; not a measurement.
{"title": "The residual resistivity of Mo (bcc) with Cu on sites of Mo, 3.0 for each 100 of all its sites", "composition, at.%": {"Mo": 97.0, "Cu": 3.0}, "the perfect crystal": "Mo (bcc), Im-3m (229)", "series": ["The residual resistivity of Mo (bcc) with Cu on sites of Mo", "The residual resistivity of Mo (bcc) with defects, about 3 for each 100 of all the crystal's sites", "The residual resistivity of metals with Cu on sites of the host, about 3 for each 100 of all the crystal's sites"], "method": "The Kubo–Greenwood formula, summed by our own script on the levels and velocities of plane-wave PAW DFT in VASP 6.6.1, in r²SCAN, PBEsol and LDA, all on structures that PBEsol relaxed at 400 eV on 2×2×2 k-points. Each method has one self-consistent run on each cell, on 8 other inequivalent k-points, at 400 eV, with a Gaussian smearing of 0.1 eV and the PBE PAW datasets Cu and Mo. The runs have no spin, and no moments were tried. A periodic cell conducts perfectly by itself, so each one's conductivity, as a mean over directions, was summed with an added scattering rate η of 0.1 to 0.5 eV (a Lorentzian's half width), and fitted to 1/(ρ + aη) + cη. The result is the cells' mean ρ, and the extrapolation is our own. The atoms are at rest, so it leaves out phonons, as well as grain boundaries, surfaces, spin–orbit coupling and localisation beyond the cell.", "structures found by": "Three supercells of different shapes each had 200 Mo sites. In each, 6 random Mo atoms were replaced by Cu. Each cell was shaken and relaxed on the learned potential PET-MAD, and PBEsol then relaxed its atoms and its cell. The disorder is frozen in, and wasn't annealed. We didn't calculate whether the crystal would hold so much, or would hold it in this form, so a real film may instead have other defects, clusters or a second phase.", "our tests": "We compared about 680 of our results with about 3 defects for each 100 sites, in PBEsol, with the dilute limit by another method and program, which they needn't match exactly. In hosts with ample carriers, about 530 defects with no spin gave a median of 0.99 times that limit, with four fifths between 0.78 and 1.22 times, and all between 0.3 and 2.5. Another 70 weak scatterers, whose limit is under 5 µΩ·cm, gave 0.8 to 2.3 times, and 34 that were run with spin 0.2 to 1.9. In semimetals and other hosts with few carriers, 46 gave 0.1 to 3.3 times. That leaves out the cases that we call unresolved and ten whose guests lay in another place, and no larger amount was compared. The functionals share these errors, so their spread is no bound on them.", "lab check": "This method narrowly passed its lab check on crystals. r²SCAN (or PBEsol, for three with moments) was off by a factor of 1.32 on average, where our limit for passing is 1.35, against the measured residual resistivities of 21 crystals with 2 to 26% of vacancies or solutes. It gave 0.6 to 1.3 times the measured value, but 3.5 times for one nitride whose perfect crystal is unstable. It put in the right order all ten pairs that differ only in amount, and whose measured values differ by over 20%. None had interstitials or exchanged atoms, and none was of NiAl, TiN, Ru, Mo, Rh or Ir.", "results": {"r²SCAN": {"the residual resistivity, in µΩ·cm": 19.3, "the same from each cell alone, µΩ·cm": [20.2, 17.1, 20.5], "the same from η of 0.2 to 0.6 eV, µΩ·cm": 21.0, "the same for the perfect crystal, which should give zero, µΩ·cm": 0.1, "states at the Fermi level, per eV and atom": 0.54, "the perfect crystal's states there": 0.52}, "PBEsol": {"the residual resistivity, in µΩ·cm": 19.7, "the same from each cell alone, µΩ·cm": [21.2, 16.8, 21.1], "the same from η of 0.2 to 0.6 eV, µΩ·cm": 21.3, "the same for the perfect crystal, which should give zero, µΩ·cm": 0.1, "states at the Fermi level, per eV and atom": 0.58, "the perfect crystal's states there": 0.57}, "LDA": {"the residual resistivity, in µΩ·cm": 19.7, "the same from each cell alone, µΩ·cm": [21.3, 16.4, 21.5], "the same from η of 0.2 to 0.6 eV, µΩ·cm": 21.3, "the same for the perfect crystal, which should give zero, µΩ·cm": 0.1, "states at the Fermi level, per eV and atom": 0.59, "the perfect crystal's states there": 0.57}}, "the methods' range, as % of their mean": 2, "the resistivity over the number of defects for each 100 of all the sites, µΩ·cm": {"r²SCAN": 6.4, "PBEsol": 6.6, "LDA": 6.6}, "each element's rough share of the states at the Fermi level within the atoms' spheres, in r²SCAN, %": {"Mo": 98, "Cu": 2}, "the relaxed cells, in PBEsol": {"density, g/cm³": 10.4, "the perfect crystal's density, g/cm³": 10.5, "swelling over the perfect crystal with as many sites, % by volume (unsure by 0.5 points or more)": -0.6, "the largest principal strain of any cell against the perfect crystal, at equal volumes, % (unsure by up to 2 points)": 0.1, "rms move of the atoms from their sites, Å": 0.03, "shortest and typical distance from an atom of the first element to the nearest of the second, Å": {"Cu–Cu": [2.59, 5.31], "Cu–Mo": [2.67, 2.7], "Mo–Mo": [2.63, 2.68]}}, "the first cell": {"vectors, Å": [[-3.12, -6.236, -12.463], [3.126, -12.456, 6.222], [-14.025, -1.548, 4.664]], "atoms, Å": [["Cu", -7.79, -10.9, -4.69], ["Cu", -9.35, -15.57, -0.01], ["Cu", -4.67, -10.9, 1.55], ["Cu", -12.45, -6.21, 3.1], ["Cu", -9.32, -3.08, 3.08], ["Cu", -7.83, -1.58, 1.59], ["Mo", -9.36, -18.71, -3.12], ["Mo", -7.79, -17.17, -4.7], ["Mo", -6.24, -15.59, -6.23], ["Mo", -6.23, -18.69, -3.12], ["Mo", -4.68, -17.14, -4.68], ["Mo", -3.12, -15.58, -6.24], ["Mo", -1.56, -14.02, -7.8], ["Mo", -1.55, -17.14, -4.68], ["Mo", -14.02, -14.01, -4.69], ["Mo", -12.47, -12.44, -6.24], ["Mo", -14.02, -17.13, -1.58], ["Mo", -12.46, -15.57, -3.14], ["Mo", -10.91, -14.01, -4.69], ["Mo", -9.35, -12.48, -6.25], ["Mo", -7.79, -10.9, -7.74], ["Mo", -6.25, -9.35, -9.35], ["Mo", -4.69, -7.8, -10.9], ["Mo", -12.46, -18.68, -0.02], ["Mo", -10.92, -17.13, -1.58], ["Mo", -9.35, -15.58, -3.08], ["Mo", -7.79, -13.99, -4.68], ["Mo", -6.22, -12.48, -6.24], ["Mo", -4.68, -10.91, -7.79], ["Mo", -3.12, -9.35, -9.35], ["Mo", -7.78, -17.14, -1.58], ["Mo", -6.24, -15.57, -3.12], ["Mo", -4.68, -14.02, -4.68], ["Mo", -3.11, -12.46, -6.23], ["Mo", -1.56, -10.9, -7.82], ["Mo", -4.67, -17.13, -1.57], ["Mo", -3.12, -15.57, -3.12], ["Mo", -1.54, -14.02, -4.68], ["Mo", 0.0, -15.57, -3.13], ["Mo", -15.58, -9.34, -6.25], ["Mo", -14.02, -7.77, -7.81], ["Mo", -14.01, -10.89, -4.69], ["Mo", -12.46, -9.32, -6.3], ["Mo", -10.9, -7.77, -7.83], ["Mo", -14.02, -14.01, -1.57], ["Mo", -12.47, -12.45, -3.14], ["Mo", -10.85, -10.9, -4.69], ["Mo", -9.37, -9.33, -6.25], ["Mo", -7.79, -7.79, -7.79], ["Mo", -6.24, -6.24, -9.35], ["Mo", -12.41, -15.57, -0.01], ["Mo", -10.91, -14.01, -1.58], ["Mo", -9.35, -12.47, -3.12], ["Mo", -6.23, -9.34, -6.25], ["Mo", -4.68, -7.79, -7.8], ["Mo", -3.11, -6.24, -9.36], ["Mo", -10.91, -17.14, 1.55], ["Mo", -7.78, -14.01, -1.58], ["Mo", -6.22, -12.47, -3.11], ["Mo", -4.73, -10.9, -4.67], ["Mo", -3.12, -9.35, -6.24], ["Mo", -1.56, -7.79, -7.79], ["Mo", -7.77, -17.14, 1.55], ["Mo", -6.28, -15.57, -0.01], ["Mo", -4.67, -14.02, -1.56], ["Mo", -3.12, -12.46, -3.12], ["Mo", -1.57, -10.9, -4.68], ["Mo", -3.12, -15.57, 0.0], ["Mo", -1.56, -14.02, -1.57], ["Mo", 0.0, -12.46, -3.13], ["Mo", 0.01, -15.57, -0.01], ["Mo", -14.02, -7.79, -4.7], ["Mo", -12.47, -6.18, -6.24], ["Mo", -14.02, -10.9, -1.57], ["Mo", -12.47, -9.35, -3.15], ["Mo", -10.91, -7.79, -4.7], ["Mo", -9.35, -6.23, -6.24], ["Mo", -12.46, -12.45, -0.02], ["Mo", -10.9, -10.89, -1.57], ["Mo", -9.36, -9.33, -3.11], ["Mo", -7.79, -7.83, -4.68], ["Mo", -6.24, -6.23, -6.23], ["Mo", -4.68, -4.68, -7.79], ["Mo", -12.46, -15.56, 3.1], ["Mo", -10.91, -14.0, 1.55], ["Mo", -9.34, -12.5, -0.01], ["Mo", -7.79, -10.9, -1.62], ["Mo", -6.22, -9.34, -3.11], ["Mo", -4.67, -7.78, -4.68], ["Mo", -3.12, -6.24, -6.23], ["Mo", -9.34, -15.56, 3.05], ["Mo", -7.77, -14.0, 1.56], ["Mo", -6.24, -12.46, -0.02], ["Mo", -4.67, -10.9, -1.51], ["Mo", -3.11, -9.35, -3.12], ["Mo", -1.56, -7.79, -4.68], ["Mo", -6.22, -15.56, 3.11], ["Mo", -4.67, -13.96, 1.56], ["Mo", -3.11, -12.47, -0.02], ["Mo", -1.55, -10.9, -1.57], ["Mo", -14.02, -10.9, 1.54], ["Mo", -1.55, -14.01, 1.55], ["Mo", 0.01, -12.45, -0.01], ["Mo", 1.56, -14.01, 1.55], ["Mo", -15.59, -6.22, -3.13], ["Mo", -14.02, -7.78, -1.58], ["Mo", -12.47, -6.23, -3.11], ["Mo", -12.46, -9.34, -0.02], ["Mo", -10.91, -7.77, -1.57], ["Mo", -9.35, -6.23, -3.13], ["Mo", -7.79, -4.66, -4.68], ["Mo", -12.46, -12.43, 3.1], ["Mo", -10.89, -10.89, 1.54], ["Mo", -9.34, -9.36, -0.01], ["Mo", -7.8, -7.78, -1.56], ["Mo", -6.24, -6.23, -3.11], ["Mo", -4.68, -4.67, -4.67], ["Mo", -10.89, -14.01, 4.66], ["Mo", -9.34, -12.45, 3.1], ["Mo", -7.74, -10.89, 1.53], ["Mo", -6.25, -9.33, -0.02], ["Mo", -4.67, -7.78, -1.56], ["Mo", -3.12, -6.24, -3.12], ["Mo", -1.56, -4.67, -4.68], ["Mo", -9.34, -15.56, 6.2], ["Mo", -7.78, -14.02, 4.66], ["Mo", -6.23, -12.46, 3.12], ["Mo", -3.1, -9.33, -0.02], ["Mo", -1.56, -7.79, -1.56], ["Mo", -4.67, -14.01, 4.71], ["Mo", -3.11, -12.47, 3.12], ["Mo", -1.61, -10.9, 1.55], ["Mo", 0.0, -9.34, -0.01], ["Mo", -1.55, -14.02, 4.67], ["Mo", 0.01, -12.46, 3.11], ["Mo", 1.55, -10.9, 1.55], ["Mo", -14.02, -4.67, -1.56], ["Mo", -14.03, -7.79, 1.54], ["Mo", -12.47, -6.23, 0.04], ["Mo", -10.91, -4.67, -1.57], ["Mo", -12.47, -9.28, 3.1], ["Mo", -10.89, -7.79, 1.53], ["Mo", -9.35, -6.23, -0.01], ["Mo", -7.8, -4.67, -1.57], ["Mo", -6.24, -3.12, -3.11], ["Mo", -10.9, -10.89, 4.65], ["Mo", -9.35, -9.32, 3.1], ["Mo", -7.79, -7.77, 1.55], ["Mo", -6.23, -6.23, -0.01], ["Mo", -4.66, -4.67, -1.56], ["Mo", -3.12, -3.12, -3.11], ["Mo", -10.89, -14.01, 7.77], ["Mo", -9.34, -12.44, 6.21], ["Mo", -7.79, -10.89, 4.66], ["Mo", -6.24, -9.33, 3.13], ["Mo", -4.67, -7.84, 1.55], ["Mo", -3.12, -6.22, 0.0], ["Mo", -1.5, -4.67, -1.56], ["Mo", -7.76, -13.99, 7.76], ["Mo", -6.24, -12.45, 6.22], ["Mo", -4.67, -10.9, 4.62], ["Mo", -3.11, -9.33, 3.13], ["Mo", -1.56, -7.78, 1.55], ["Mo", -0.01, -6.24, 0.01], ["Mo", -3.11, -12.45, 6.22], ["Mo", -1.55, -10.9, 4.67], ["Mo", 0.01, -9.35, 3.1], ["Mo", 0.01, -12.46, 6.22], ["Mo", 1.56, -10.9, 4.66], ["Mo", -14.03, -4.65, 1.53], ["Mo", -10.9, -4.65, 1.51], ["Mo", -9.36, -3.12, 0.02], ["Mo", -12.46, -9.33, 6.22], ["Mo", -10.88, -7.78, 4.67], ["Mo", -9.4, -6.16, 3.1], ["Mo", -7.77, -4.65, 1.53], ["Mo", -6.24, -3.12, 0.0], ["Mo", -10.89, -10.89, 7.77], ["Mo", -9.34, -9.33, 6.22], ["Mo", -7.79, -7.78, 4.66], ["Mo", -6.25, -6.22, 3.1], ["Mo", -4.67, -4.69, 1.57], ["Mo", -3.12, -3.12, 0.0], ["Mo", -1.55, -1.56, -1.56], ["Mo", -9.35, -12.47, 9.32], ["Mo", -7.77, -10.89, 7.78], ["Mo", -6.23, -9.34, 6.24], ["Mo", -4.68, -7.78, 4.67], ["Mo", -3.13, -6.22, 3.11], ["Mo", -1.56, -4.67, 1.55], ["Mo", 0.0, -3.1, 0.0], ["Mo", -1.55, -7.79, 4.66], ["Mo", 0.0, -6.23, 3.11], ["Mo", -12.41, -3.16, 3.1], ["Mo", -12.47, -6.22, 6.16], ["Mo", -10.89, -4.65, 4.68], ["Mo", -7.77, -4.67, 4.66], ["Mo", -6.26, -3.12, 3.13], ["Mo", -4.72, -1.56, 1.56], ["Mo", -10.89, -14.0, 10.88]]}, "run_times": ["relaxations with the learned potential PET-MAD, and not DFT, 4 runs (200 atoms): 15 to 41 s each on 4 vCPUs (AMD EPYC, Intel Xeon).", "PBEsol relaxation, in VASP, 8 runs (200 atoms): 509 to 4,519 s each on 32 vCPUs (AMD EPYC, Intel Xeon).", "r²SCAN single point with optical matrix elements, in VASP, 6 runs (200 atoms): 2,181 to 8,778 s each on 32 vCPUs (AMD EPYC).", "PBEsol single point with optical matrix elements, in VASP, 6 runs (200 atoms): 1,168 to 3,411 s each on 32 vCPUs (AMD EPYC, Intel Xeon).", "LDA single point with optical matrix elements, in VASP, 6 runs (200 atoms): 1,130 to 3,773 s each on 32 vCPUs (AMD EPYC)."]}